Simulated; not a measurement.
{"formula": "Mn4O7F", "space_group": "Cc", "property": "magnetic ground state among collinear orders", "method": {"name": "r²SCAN+U (U = 1.7 eV on Mn)", "program": "dft", "known_error": "On oxides and halides with a U in our tests, it told rightly whether a magnet has a net moment or is an antiferromagnet in 158 of 184, missed measured ordered moments by 0.3 μB on average, and gave an order to 10 of 11 that really have none. Its competing phases and elements may have used any of our builds. Put on one zero, their energies agreed within 0.13 meV per atom in nine of ten, but about one magnetic run in fifty ended in another state."}, "notes": ["The moments are spins alone, and a site's is that within a sphere whose radius is about 0.4 of its atom's shortest bond.", "A label such as Mn1 counts that element's sites, in the structure's order.", "In our tests on oxides, the gap in r²SCAN with a U missed measured ones by 0.5 eV on average, and was about as often too wide as too narrow."], "caution": "Some of these results are doubtful; see the notes after them.", "values": {"magnetic_order": "ferrimagnetic", "kind_of_order_is_decided_in_this_method": false, "net_moment_μB_per_formula_unit": 7.0, "magnetisation_T": 0.71, "site_moments_μB": {"Mn1": 2.62, "Mn2": 2.64, "Mn3": 3.3, "Mn4": -2.38, "O1": -0.04, "O4": -0.05, "F": 0.03}, "list_of_orders": [{"order": "parallel spins", "energy_meV_per_magnetic_atom": 0}, {"order": "spins opposed in none of the Mn1–Mn1 pairs at 2.83 Å, none of the Mn2–Mn2 pairs at 2.87 Å, half of the Mn3–Mn4 pairs at 2.88 Å, half of the Mn2–Mn4 pairs at 3.37 Å, half of the Mn1–Mn4 pairs at 3.47 Å, half at 3.49 Å and half of the Mn2–Mn4 pairs at 3.52 Å", "energy_meV_per_magnetic_atom": 1.6}, {"order": "the ground state's order (spins opposed in none of the Mn1–Mn1 pairs at 2.83 Å, none of the Mn2–Mn2 pairs at 2.87 Å, all of the Mn3–Mn4 pairs at 2.88 Å, all of the Mn2–Mn4 pairs at 3.37 Å, all of the Mn1–Mn4 pairs at 3.47 Å, all at 3.49 Å and all of the Mn2–Mn4 pairs at 3.52 Å)", "energy_meV_per_magnetic_atom": 3.3}, {"order": "spins opposed in all of the Mn1–Mn1 pairs at 2.83 Å, none of the Mn2–Mn2 pairs at 2.87 Å, none of the Mn3–Mn4 pairs at 2.88 Å, none of the Mn2–Mn4 pairs at 3.37 Å, half of the Mn1–Mn4 pairs at 3.47 Å, half at 3.49 Å and none of the Mn2–Mn4 pairs at 3.52 Å", "energy_meV_per_magnetic_atom": 8.1}]}, "structure": {"cell": {"a": 8.764, "b": 10.749, "c": 4.855, "beta": 91.23}, "sites": [["Mn", "4a", 0, 0.0667, 0], ["Mn", "4a", -0.0066, 0.4291, 0.5417], ["Mn", "4a", 0.2495, 0.3363, 0.0271], ["Mn", "4a", 0.2548, 0.1816, 0.5463], ["O", "4a", 0.1077, 0.4464, 0.2201], ["O", "4a", 0.1186, 0.0601, 0.6804], ["O", "4a", 0.1303, 0.3075, 0.7004], ["O", "4a", 0.3618, 0.1935, 0.8645], ["O", "4a", 0.3641, 0.308, 0.361], ["O", "4a", 0.3787, 0.0598, 0.3714], ["O", "4a", 0.3884, 0.4507, 0.8179], ["F", "4a", 0.1262, 0.1867, 0.2083]], "relaxed_in": "r²SCAN+U (U = 1.7 eV on Mn)", "starting_structure": "a calculated one from the Materials Project"}, "ground_state": {"method": "r²SCAN+U", "program": "dft", "energy_above_hull_meV_per_atom": 51}, "notes_on_the_results": {"notes": ["By their coarse meshes of k-points, the list's energies can be several meV off.", "The magnetic order is undecided, since the lowest states are too close to rank with confidence. One of them has a net moment of 10.0 μB per formula unit, and the values are for another. Spins are parallel out to 2.82 Å, and opposed in all of the Mn3–Mn4 pairs at 2.87 Å and in all at 3.02 Å.", "This is the lowest state found from 68 collinear starts. The list's distances and energies, per Mn, are from rougher runs with fewer k-points, on the structure relaxed from parallel spins. With the two compared states relaxed and with the full k-points, this state lies 0.2 meV per Mn below parallel spins. The list leaves out further states, from +6.2 up. In the list, the state at 0 is a metal.", "The electrons with a U may settle in several states, and this is the lowest that a search found in this cell."]}}